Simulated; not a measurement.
{"formula": "Cs3MoF7", "space_group": "P4/mbm", "property": "band gap", "method": {"name": "HSE06, without phonons or spin–orbit coupling", "program": "dft", "known_error": "In our one test on a magnet of a 4d or 5d metal HSE06's gap was about 2 eV wider than the measured one, and in 44 magnetic insulators of 3d metals it missed by 0.7 eV on average."}, "notes": ["An atomic sphere holds only a third to three quarters of a 4d or 5d ion's spin.", "The remaining notes are on the crystal's structure and ground state.", "The gap in r²SCAN+U may be too narrow, but a U on Mo or W can also open a gap in a crystal that is really a metal.", "r²SCAN+U can choose the wrong magnetic order, or give one to a crystal that really has none."], "caution": "The crystal's structure or ground state is in some doubt; see the notes after the results.", "values": {"band_gap_eV": 2.3, "gap_type": "direct", "valence_top_at": "Γ", "conduction_bottom_at": "Γ", "least_direct_gap_eV": 2.3, "sizes_of_the_largest_moments_within_atomic_spheres_μB": {"Mo": 1.09}}, "structure": {"cell": {"a": 8.554, "c": 6.306}, "sites": [["Cs", "2a", 0, 0, 0], ["Cs", "4h", 0.1921, 0.6921, 0.5], ["Mo", "2d", 0, 0.5, 0], ["F", "2b", 0, 0, 0.5], ["F", "4g", 0.1661, 0.6661, 0], ["F", "8k", 0.3885, 0.8885, 0.2219]], "relaxed_in": "r²SCAN+U (U = 2.7 eV on Mo)", "starting_structure": "a calculated one from the Alexandria database"}, "ground_state": {"method": "r²SCAN+U", "program": "dft", "energy_above_hull_meV_per_atom": 1, "band_gap_eV": 2.01, "magnetic_order": "ferromagnetic", "kind_of_order_is_decided_in_this_method": false}, "notes_on_the_results": {"notes": ["Both edges belong to the majority spin.", "The valence bands are as high at M, to within 0.01 eV.", "The remaining notes are on the crystal's structure and ground state.", "The magnetic order is undecided, since the lowest states are too close to rank with confidence."]}, "run_times": {"this_property": ["HSE06 single point (22 atoms, 16 k-points, spin-polarised): 43 s on 16 vCPUs (Intel Xeon).", "HSE06 single point (22 atoms, 16 k-points, spin-polarised): 33 s on 32 vCPUs (Intel Xeon).", "PBEsol+U single point, 2 runs (22 atoms, 8 k-points, spin-polarised): 14 to 20 s each on 4 vCPUs.", "PBEsol+U search for the lowest filling of the orbitals (22 atoms, 8 k-points, spin-polarised, light settings): 3.5 min on 4 vCPUs (AMD EPYC).", "Together these used 45 vCPU-minutes."]}}